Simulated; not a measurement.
{"formula": "Pb2VO2(SeO3)2Cl", "space_group": "P2_1", "property": "refractive index and optical absorption", "method": {"name": "r²SCAN by independent particles, moved to HSE06's gap, without excitons, local fields, phonons or spin–orbit coupling", "program": "dft", "known_error": "In our tests on 54 crystals with direct gaps over 1.2 eV, it missed the refractive index measured below the gap by 3% on average, while Abbe numbers were about a quarter too high, and absorption near the edge was often only half the measured."}, "notes": ["If p, d or f levels of Pb form a band edge, spin–orbit coupling mixes them, which can brighten a weak or forbidden transition, though not one that parity forbids, and can shrink the spread between polarisations.", "The onsets share the error of HSE06's gap. In our tests on 25 oxides of early transition metals to which it gave 2 to 4 eV, HSE06 missed the measured gap, mostly an edge of absorption, by 0.4 eV on average, and was usually too wide.", "In our tests on five halides of Tl or Pb, HSE06's gap with the coupling was 0.4 to 1.0 eV narrower than the measured one.", "Coordinates of k are in the reciprocal axes of the conventional cell.", "The remaining notes are on the crystal's structure and ground state.", "The gap in r²SCAN is typically 20 to 30% too narrow, by our tests."], "structure": {"cell": {"a": 8.404, "b": 5.297, "c": 10.774, "beta": 112.11}, "sites": [["Pb", "2a", 0.1771, 0, 0.1862], ["Pb", "2a", 0.2982, 0.4585, 0.5028], ["V", "2a", 0.3517, 0.4724, 0.94], ["Se", "2a", 0.1265, 0.963, 0.8052], ["Se", "2a", 0.4897, 0.4534, 0.2737], ["Cl", "2a", 0.1212, 0.9408, 0.4424], ["O", "2a", 0.0864, 0.4136, 0.2555], ["O", "2a", 0.1352, 0.2333, 0.8939], ["O", "2a", 0.1843, 0.7366, 0.934], ["O", "2a", 0.3268, 0.3848, 0.127], ["O", "2a", 0.3341, 0.5108, 0.7862], ["O", "2a", 0.4188, 0.709, 0.334], ["O", "2a", 0.4409, 0.2278, 0.3698], ["O", "2a", 0.4734, 0.1547, 0.969]], "relaxed_in": "r²SCAN", "starting_structure": "a measured one from the Crystallography Open Database"}, "values": {"refractive_index_at_long_wavelengths": 2.14, "electronic_permittivity": 4.59, "refractive_index_at_589_nm": 2.23, "refractive_index_at_589_nm_by_polarisation": {"at 25° from a": 2.13, "along b": 2.28, "at 47° from c": 2.29}, "birefringence_at_long_wavelengths": 0.139, "birefringence_at_589_nm": 0.161, "abbe_number": null, "onset_of_direct_absorption_at_1_per_μm_eV": 3.06, "onset_above_band_gap_eV": 0.58, "onset_of_direct_absorption_at_10_per_μm_eV": 3.82, "direct_absorption_at_589_nm_per_μm": 0, "efficiency_of_an_ideal_solar_cell_0.5_μm_thick_by_direct_absorption_percent": 5.7}, "ground_state": {"method": "r²SCAN", "program": "dft", "energy_above_hull_meV_per_atom": 0, "magnetic_order": "none"}, "notes_on_the_results": {"notes": ["Every transition is moved up by 0.93 eV, which makes the least direct gap 2.62 eV, as in HSE06. The band gap in HSE06 is 2.49 eV, and without phonons nothing is absorbed between the two.", "The transition across r²SCAN's least direct gap, at the zone-boundary point k = (0, 0, 0.5), is forbidden or nearly so: its Kane energy 2|p|²/m is under 0.01 eV. No transition at that point up to 3.0 eV higher has a mean Kane energy of 1 eV.", "Direct absorption that is under 1 per μm, but can still matter in a thick piece, begins at the least direct gap of 2.62 eV.", "Some polarisation reaches 1 per μm at 2.71 eV, and at 3.39 eV all of them do, a spread of 0.69 eV. The first polarisation lies at 41° from a and the last at 4° from c, 67° apart. In between, the strongest absorption falls back to 1.5 per μm, at 2.90 eV.", "Up to 10 eV, the mean ε₂, smoothed by 0.1 eV, has peaks of 2.5 at 4.6 eV and 7.0 at 7.0 eV.", "The mean index rises by 0.0815 from 656 to 486 nm, for an Abbe number of 15.1, which doesn't count, since the crystal absorbs at or near those wavelengths.", "Sunlight (AM1.5G) offers 6.3 mA/cm² above the band gap of 2.49 eV, of which a film 500 nm thick on a mirror, with no reflection at its front, absorbs 2.8 by direct transitions. With only the radiative loss of a perfect absorber with that gap, a film's efficiency would be 5.7%."]}, "run_times": {"this_property": ["HSE06 single point with band energies (28 atoms, 30 k-points, bands at 7 k-points): 55 s on 16 vCPUs (AMD EPYC).", "r²SCAN single point with independent-particle optics, 2 runs (28 atoms, 48 k-points): 24 s (1 k-point for the optics, 52 empty bands) and 4.4 min (102 empty bands, k·p interpolation between the k-points) on 16 vCPUs (AMD EPYC).", "Together these used 91 vCPU-minutes."]}}